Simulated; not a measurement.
{"title": "The residual resistivity of Ru2Al3 (Os2Al3 type) with vacancies on sites of Ru, 12.0 for each 100 of all its sites, which is 30% of its Ru sites", "composition, at.%": {"Al": 68.2, "Ru": 31.8}, "the perfect crystal": "Ru2Al3 (Os2Al3 type), I4/mmm (139)", "series": ["The residual resistivity of Ru2Al3 (Os2Al3 type) with vacancies on sites of Ru", "The residual resistivity of Ru2Al3 (Os2Al3 type) with defects, about 12 for each 100 of all the crystal's sites", "The residual resistivity of aluminides with vacancies on sites of the other element, about 12 for each 100 of all the crystal's sites"], "method": "The Kubo–Greenwood formula, summed by our own script on the levels and velocities of plane-wave PAW DFT in VASP 6.6.1, in r²SCAN, PBEsol and LDA, all on structures that PBEsol relaxed at 400 eV on 2×2×2 k-points. Each method has one self-consistent run on each cell, on 8 other inequivalent k-points, at 400 eV, with a Gaussian smearing of 0.1 eV and the PBE PAW datasets Al and Ru. The runs have no spin, and no moments were tried. A periodic cell conducts perfectly by itself, so each one's conductivity, as a mean over directions, was summed with an added scattering rate η of 0.1 to 0.5 eV (a Lorentzian's half width), and fitted to 1/(ρ + aη) + cη. The result is the cells' mean ρ, and the extrapolation is our own. The atoms are at rest, so it leaves out phonons, as well as grain boundaries, surfaces, spin–orbit coupling and localisation beyond the cell.", "structures found by": "Three supercells of different shapes each had 120 Al and 80 Ru sites. In each, 24 random Ru atoms were taken out. Each cell was shaken and relaxed on the learned potential PET-MAD, and PBEsol then relaxed its atoms and its cell. The disorder is frozen in, and wasn't annealed. We didn't calculate whether the crystal would hold so much, or would hold it in this form, so a real film may instead have other defects, clusters or a second phase.", "our tests": "We compared about 680 of our results with about 3 defects for each 100 sites, in PBEsol, with the dilute limit by another method and program, which they needn't match exactly. In hosts with ample carriers, about 530 defects with no spin gave a median of 0.99 times that limit, with four fifths between 0.78 and 1.22 times, and all between 0.3 and 2.5. Another 70 weak scatterers, whose limit is under 5 µΩ·cm, gave 0.8 to 2.3 times, and 34 that were run with spin 0.2 to 1.9. In semimetals and other hosts with few carriers, 46 gave 0.1 to 3.3 times. That leaves out the cases that we call unresolved and ten whose guests lay in another place, and no larger amount was compared. The functionals share these errors, so their spread is no bound on them.", "lab check": "This method narrowly passed its lab check on crystals. r²SCAN (or PBEsol, for three with moments) was off by a factor of 1.32 on average, where our limit for passing is 1.35, against the measured residual resistivities of 21 crystals with 2 to 26% of vacancies or solutes. It gave 0.6 to 1.3 times the measured value, but 3.5 times for one nitride whose perfect crystal is unstable. It put in the right order all ten pairs that differ only in amount, and whose measured values differ by over 20%. None had interstitials or exchanged atoms, and none was of NiAl, TiN, Ru, Mo, Rh or Ir.", "results": {"r²SCAN": {"the residual resistivity, in µΩ·cm": 165, "the same from each cell alone, µΩ·cm": [148, 169, 176], "the same from η of 0.2 to 0.6 eV, µΩ·cm": 167, "the same for the perfect crystal, which should give zero, µΩ·cm": 1.3, "states at the Fermi level, per eV and atom": 0.32, "the perfect crystal's states there": 0.24}, "PBEsol": {"the residual resistivity, in µΩ·cm": 160, "the same from each cell alone, µΩ·cm": [146, 161, 172], "the same from η of 0.2 to 0.6 eV, µΩ·cm": 163, "the same for the perfect crystal, which should give zero, µΩ·cm": 1.5, "states at the Fermi level, per eV and atom": 0.35, "the perfect crystal's states there": 0.26}, "LDA": {"the residual resistivity, in µΩ·cm": 160, "the same from each cell alone, µΩ·cm": [146, 161, 173], "the same from η of 0.2 to 0.6 eV, µΩ·cm": 162, "the same for the perfect crystal, which should give zero, µΩ·cm": 1.5, "states at the Fermi level, per eV and atom": 0.35, "the perfect crystal's states there": 0.26}}, "the methods' range, as % of their mean": 3, "the resistivity over the number of defects for each 100 of all the sites, µΩ·cm": {"r²SCAN": 14, "PBEsol": 13, "LDA": 13}, "each element's rough share of the states at the Fermi level within the atoms' spheres, in r²SCAN, %": {"Al": 15, "Ru": 85}, "the relaxed cells, in PBEsol": {"density, g/cm³": 5.6, "the perfect crystal's density, g/cm³": 6.97, "swelling over the perfect crystal with as many sites, % by volume (unsure by 0.5 points or more)": -2.1, "the largest principal strain of any cell against the perfect crystal, at equal volumes, % (unsure by up to 2 points)": 2.7, "rms move of the atoms from their sites, Å": 0.13, "shortest and typical distance from an atom of the first element to the nearest of the second, Å": {"Ru–Ru": [2.83, 2.97], "Ru–Al": [2.4, 2.47], "Al–Al": [2.56, 2.7]}}, "the first cell": {"vectors, Å": [[12.055, -6.02, 0.004], [-6.049, -12.083, 0.017], [0.004, 0.018, -14.513]], "atoms, Å": [["Al", 4.52, -16.57, -7.26], ["Al", 4.37, -16.53, -10.02], ["Al", 4.51, -16.72, -4.54], ["Al", -1.54, -13.61, -7.16], ["Al", -1.45, -13.67, -9.95], ["Al", -1.57, -13.55, -4.36], ["Al", 1.56, -13.58, -7.13], ["Al", 1.59, -13.75, -9.82], ["Al", 1.56, -13.47, -4.4], ["Al", 3.0, -15.11, -0.06], ["Al", 3.07, -15.11, -2.78], ["Al", 2.83, -14.98, -11.89], ["Al", 4.52, -13.52, -7.23], ["Al", 4.48, -13.59, -9.93], ["Al", 4.43, -13.44, -4.5], ["Al", 6.04, -15.07, -14.49], ["Al", 5.9, -15.12, -2.77], ["Al", 6.03, -15.04, -11.64], ["Al", 7.5, -13.61, -7.2], ["Al", 7.51, -13.42, -9.94], ["Al", 7.54, -13.62, -4.34], ["Al", -4.52, -10.56, -7.25], ["Al", -4.47, -10.57, -10.11], ["Al", -4.6, -10.6, -4.42], ["Al", -3.01, -12.09, -14.47], ["Al", -2.96, -11.97, -2.7], ["Al", -2.96, -12.2, -11.73], ["Al", -1.54, -10.56, -7.28], ["Al", -1.47, -10.61, -10.08], ["Al", -1.53, -10.55, -4.53], ["Al", -0.08, -11.99, -0.04], ["Al", -0.12, -11.95, -2.72], ["Al", 0.04, -12.23, -11.74], ["Al", 1.51, -10.53, -7.25], ["Al", 1.48, -10.55, -10.08], ["Al", 1.55, -10.6, -4.43], ["Al", 2.97, -12.05, -14.44], ["Al", 3.06, -12.0, -2.67], ["Al", 2.96, -12.16, -11.68], ["Al", 4.58, -10.53, -7.23], ["Al", 4.6, -10.63, -10.01], ["Al", 4.51, -10.51, -4.51], ["Al", 6.04, -12.05, -0.01], ["Al", 6.0, -11.98, -2.82], ["Al", 6.05, -12.11, -11.78], ["Al", 7.49, -10.54, -7.26], ["Al", 7.49, -10.68, -10.06], ["Al", 7.55, -10.36, -4.42], ["Al", -3.02, -9.11, 0.01], ["Al", -2.92, -9.15, -2.74], ["Al", -2.99, -8.95, -11.64], ["Al", -1.55, -7.54, -7.18], ["Al", -1.5, -7.33, -9.92], ["Al", -1.44, -7.48, -4.43], ["Al", 0.04, -9.03, -14.49], ["Al", -0.04, -9.08, -2.71], ["Al", -0.01, -8.94, -11.65], ["Al", 1.49, -7.57, -7.28], ["Al", 1.49, -7.45, -10.02], ["Al", 1.43, -7.43, -4.57], ["Al", 2.99, -9.06, -14.41], ["Al", 2.99, -8.94, -2.75], ["Al", 3.1, -8.97, -11.64], ["Al", 4.59, -7.61, -7.24], ["Al", 4.59, -7.33, -9.89], ["Al", 4.64, -7.66, -4.59], ["Al", 6.0, -9.03, -14.37], ["Al", 6.06, -8.84, -2.55], ["Al", 5.97, -8.98, -11.66], ["Al", 7.56, -7.49, -7.35], ["Al", 7.49, -7.35, -10.13], ["Al", 7.58, -7.69, -4.64], ["Al", 8.92, -8.94, -14.47], ["Al", 9.14, -8.99, -2.64], ["Al", 9.05, -9.07, -11.65], ["Al", 10.52, -7.54, -7.39], ["Al", 10.59, -7.58, -10.05], ["Al", 10.36, -7.66, -4.69], ["Al", 8.96, -12.08, -0.04], ["Al", -2.97, -5.94, -2.82], ["Al", -2.95, -6.01, -11.81], ["Al", -1.71, -4.34, -7.16], ["Al", -1.46, -4.6, -9.9], ["Al", -1.4, -4.57, -4.63], ["Al", 0.06, -6.06, 0.0], ["Al", 0.08, -5.95, -2.61], ["Al", 0.01, -5.88, -11.88], ["Al", 1.5, -4.49, -7.18], ["Al", 1.36, -4.49, -9.87], ["Al", 1.39, -4.7, -4.59], ["Al", 3.05, -6.04, -14.48], ["Al", 2.95, -6.16, -2.77], ["Al", 2.97, -5.87, -11.65], ["Al", 4.53, -4.49, -7.16], ["Al", 4.57, -4.57, -9.91], ["Al", 4.49, -4.59, -4.39], ["Al", 6.08, -6.12, -0.12], ["Al", 6.04, -6.16, -2.82], ["Al", 5.81, -5.95, -11.95], ["Al", 7.54, -4.42, -7.18], ["Al", 7.51, -4.53, -10.03], ["Al", 7.58, -4.59, -4.37], ["Al", 9.04, -5.99, -14.5], ["Al", 9.12, -6.13, -2.73], ["Al", 8.98, -5.91, -11.78], ["Al", -0.05, -2.93, -0.06], ["Al", -0.05, -3.09, -2.82], ["Al", 0.06, -3.18, -11.92], ["Al", 1.52, -1.49, -7.29], ["Al", 1.49, -1.61, -10.07], ["Al", 1.47, -1.45, -4.37], ["Al", 2.99, -3.0, -0.06], ["Al", 2.89, -3.14, -2.78], ["Al", 3.04, -3.13, -11.75], ["Al", 6.02, -3.06, -0.1], ["Al", 6.03, -3.04, -2.86], ["Al", -0.01, -15.03, -11.77], ["Al", -6.01, -12.08, -14.41], ["Al", 11.87, -6.04, -2.7], ["Al", 0.0, 0.0, -11.65], ["Ru", 4.5, -16.57, -12.99], ["Ru", -1.53, -13.64, -1.51], ["Ru", 1.46, -13.57, -1.52], ["Ru", 3.02, -15.1, -5.63], ["Ru", 4.51, -13.59, -13.04], ["Ru", 4.5, -13.55, -1.47], ["Ru", 5.97, -15.06, -5.72], ["Ru", 6.02, -15.09, -8.79], ["Ru", 7.56, -13.57, -13.04], ["Ru", 7.53, -13.59, -1.59], ["Ru", -4.49, -10.57, -12.93], ["Ru", -4.61, -10.59, -1.5], ["Ru", -3.07, -12.08, -5.73], ["Ru", -3.01, -12.12, -8.79], ["Ru", -1.49, -10.57, -12.9], ["Ru", -0.01, -12.06, -5.72], ["Ru", 0.03, -12.11, -8.69], ["Ru", 1.48, -10.54, -12.91], ["Ru", 1.51, -10.53, -1.46], ["Ru", 3.0, -12.04, -8.73], ["Ru", 4.5, -10.57, -12.92], ["Ru", 4.54, -10.42, -1.42], ["Ru", 6.09, -12.01, -5.67], ["Ru", 7.53, -10.51, -12.99], ["Ru", 7.57, -10.49, -1.5], ["Ru", -3.03, -9.03, -5.72], ["Ru", -3.01, -9.0, -8.8], ["Ru", -1.47, -7.52, -13.1], ["Ru", -1.51, -7.48, -1.51], ["Ru", 0.01, -9.04, -5.76], ["Ru", -0.02, -8.99, -8.79], ["Ru", 1.61, -7.44, -12.99], ["Ru", 2.99, -9.04, -5.74], ["Ru", 3.07, -9.02, -8.79], ["Ru", 6.09, -8.98, -8.82], ["Ru", 7.47, -7.48, -12.98], ["Ru", 8.97, -9.05, -8.88], ["Ru", 10.51, -7.51, -12.98], ["Ru", 8.99, -12.03, -5.71], ["Ru", -1.53, -4.49, -13.25], ["Ru", 3.08, -6.07, -5.82], ["Ru", 2.93, -5.99, -8.67], ["Ru", 4.46, -4.65, -1.49], ["Ru", 6.07, -6.04, -5.76], ["Ru", 7.44, -4.48, -13.13], ["Ru", 7.55, -4.59, -1.59], ["Ru", 8.99, -6.02, -5.92], ["Ru", 0.02, -2.99, -5.82], ["Ru", 1.54, -1.58, -13.0], ["Ru", 1.44, -1.52, -1.56], ["Ru", 2.97, -3.04, -5.63], ["Ru", 3.01, -3.04, -8.69], ["Ru", 0.0, -15.08, -5.58], ["Ru", 6.05, -3.09, -8.64], ["Ru", -0.04, -0.07, -5.86], ["Ru", 12.05, -6.01, -8.87]]}, "run_times": ["relaxations with the learned potential PET-MAD, and not DFT, 4 runs (176 to 200 atoms): 19 to 33 s each on 4 vCPUs (AMD EPYC, Intel Xeon).", "PBEsol relaxation, in VASP, 4 runs (176 to 200 atoms): 386 to 1,270 s each on 32 vCPUs (AMD EPYC, Intel Xeon).", "r²SCAN single point with optical matrix elements, in VASP, 6 runs (176 to 200 atoms): 910 to 1,759 s each on 32 vCPUs (AMD EPYC, Intel Xeon).", "PBEsol single point with optical matrix elements, in VASP, 6 runs (176 to 200 atoms): 493 to 1,233 s each on 32 vCPUs (AMD EPYC, Intel Xeon).", "LDA single point with optical matrix elements, in VASP, 6 runs (176 to 200 atoms): 646 to 1,237 s each on 32 vCPUs (AMD EPYC, Intel Xeon)."]}